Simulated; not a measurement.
{"formula": "K4AgAuP2", "space_group": "C2/m", "property": "relaxed structure and formation energy", "method": {"name": "r²SCAN+rVV10", "program": "dft"}, "notes": ["A learned potential took the relaxation's first steps, and DFT finished it. No distortion of lower symmetry was looked for, except any that an order of spins or orbitals brings, so the crystal may be unstable against one.", "The values with spin–orbit coupling rest on a further run, with no atom moved. All the others leave it out.", "The hull is built from a list of measured and predicted phases of these elements, in the same method. Most of those were relaxed by a learned potential and then loosely by DFT, which in a few left the potential's cell as it was.", "In our tests the cohesive energies of 22 transition metals missed by 0.4 eV per atom on average, and a compound carries its elements' errors in proportion.", "The formation energy is relative to bcc K, fcc Ag, fcc Au and black P (measured enthalpies usually start from red P or else from white P, which lies higher).", "Our list of phases has no other structure of this formula, so none was compared.", "The gap in r²SCAN+rVV10 is typically 20 to 30% too narrow, by our tests."], "structure": {"cell": {"a": 7.563, "b": 9.7, "c": 5.938, "beta": 90.58}, "sites": [["K", "8j", 0.1422, 0.3289, 0.7467], ["Ag", "2a", 0, 0, 0], ["Au", "2c", 0, 0, 0.5], ["P", "4i", 0.2536, 0, 0.7484]], "relaxed_in": "r²SCAN+rVV10", "before_relaxation": {"source": "a calculated one from the Open Quantum Materials Database", "space_group": "C2/m", "cell": {"a": 7.607, "b": 9.893, "c": 6.093, "beta": 90.46}, "sites": [["K", "8j", 0.1447, 0.328, 0.7475], ["Ag", "2a", 0, 0, 0], ["Au", "2c", 0, 0, 0.5], ["P", "4i", 0.2525, 0, 0.748]]}}, "values": {"formation_energy_eV_per_atom": -0.512, "energy_above_hull_meV_per_atom": 0, "cohesive_energy_eV_per_atom": 2.73, "band_gap_eV": 1.27, "gap_is_direct": false, "least_direct_gap_eV": 1.3, "density_g_per_cm3": 3.99, "volume_Å3_per_atom": 27.23, "magnetic_order": "none", "formation_energy_with_spin_orbit_eV_per_atom": -0.512, "band_gap_with_spin_orbit_eV": 1.21, "least_direct_gap_with_spin_orbit_eV": 1.25, "dimensions_of_bonding": 3, "is_polar": false, "nearest_neighbours_Å": {"Au–P": 2.41, "Ag–P": 2.44, "K–P": 3.3}, "neighbours": {"K": "4 P at 3.30 to 3.51 Å, 1 K at 3.32 Å, 1 Ag at 3.50 Å and 1 Au at 3.51 Å [KP₄, with angles of 87 to 134°]", "Ag": "2 P at 2.44 Å (180° apart) and 2 Au at 2.97 Å", "Au": "2 P at 2.41 Å (180° apart) and 2 Ag at 2.97 Å", "P": "1 Au at 2.41 Å, 1 Ag at 2.44 Å (Au–P–Ag 75°) and 8 K at 3.30 to 3.51 Å"}, "lowest_mixture_of_other_formulas": [{"formula": "K2AgP", "space_group": "Cmcm", "share_of_atoms": 0.5, "formation_energy_eV_per_atom": -0.438, "structure_is_from": "the Materials Project"}, {"formula": "K2AuP", "space_group": "Cmcm", "share_of_atoms": 0.5, "formation_energy_eV_per_atom": -0.578, "structure_is_from": "the Materials Project"}], "energy_above_that_mixture_meV_per_atom": -4}, "notes_on_the_results": {"notes": ["The relaxed crystal is itself among the listed phases, one from OQMD.", "No moments survive from a start with parallel spins.", "The band gap is indirect, from the zone-boundary point k = (0, 1, 0) to Γ. The least direct gap lies at Γ. Here k is in the reciprocal axes of the conventional cell."], "on_the_method": {"known_error": "On compounds with a large volume per atom in our tests, it missed measured formation enthalpies by 0.06 eV per atom and volumes by 1.7% on average. Its competing phases and elements may have used any of our builds. Put on one zero, their energies agreed within 0.13 meV per atom in nine of ten, but about one magnetic run in fifty ended in another state."}}, "run_times": {"relaxation_and_ground_state": ["The learned potential PET-MAD, first guess at the structure, which DFT may not use (8 atoms): 9 s on 4 vCPUs (AMD EPYC).", "r²SCAN+rVV10 single point, 3 runs (8 atoms): from 11 s (30 k-points) to 25 s (180 k-points) on 4 vCPUs (Intel Xeon), summing to 51 s.", "r²SCAN+rVV10 relaxation (8 atoms, 36 k-points, 6 steps): 17 s on 4 vCPUs (Intel Xeon).", "r²SCAN+rVV10 single point with band energies (8 atoms, 48 k-points, bands at 100 k-points): 7 s on 16 vCPUs (Intel Xeon).", "r²SCAN+rVV10 single point with band energies (8 atoms, 48 k-points, bands at 10 k-points): 15 s on 4 vCPUs (Intel Xeon).", "r²SCAN+rVV10+SOC single point with band energies (8 atoms, 30 k-points, bands at 11 k-points): 9 s on 16 vCPUs (Intel Xeon).", "Together these used 10 vCPU-minutes."]}}